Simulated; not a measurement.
{"formula": "Bi2MgMnO6", "space_group": "R3", "property": "electronic permittivity and Born charges", "method": {"name": "HSE06 perturbation theory, with the ions held, on the structure from r²SCAN+U (U = 1.7 eV on Mn), in its magnetic order and averaged over that order's domains", "program": "dft", "known_error": "In our tests of HSE06 on 15 magnetic insulators, beside four in which it gave no value or didn't finish, the electronic permittivity was typically 6% from the measured one, and no crystal's mean error was much over 10%, except in two compounds of Eu, whose values were 20 and 51% too high."}, "notes": ["The indices and the reflectance, at normal incidence, hold well below the gap and above the vibrations, and the polarisability is by Clausius and Mossotti's relation. A single permittivity is a mean over directions, and the single index and the reflectance follow from the mean electronic permittivity. The principal indices are listed lowest first, and the birefringence is their spread.", "Tensors have x along a and y in the plane of a and b, and a Born tensor is that of the atom at its site's listed position, with a row for each direction of the field. An element's sites are numbered in the structure's order.", "The structure's stability wasn't tested in HSE06.", "The values leave out spin–orbit coupling.", "The remaining notes are on the crystal's structure and ground state.", "In our tests on oxides, the gap in r²SCAN with a U missed measured ones by 0.5 eV on average, and was about as often too wide as too narrow.", "r²SCAN+U can choose the wrong magnetic order, or give one to a crystal that really has none."], "values": {"electronic_permittivity": 6.03, "refractive_index": 2.46, "principal_refractive_indices": [2.413, 2.476, 2.476], "birefringence": 0.063, "reflectance_below_the_gap": 0.177, "electronic_polarisability_Å3_per_formula_unit": 17.9, "electronic_permittivity_tensor": [[6.13, 0, 0], [0, 6.13, 0], [0, 0, 5.82]], "born_charges_e": [{"site": "Bi1", "mean": 4.78, "tensor": [[5.35, -0.4, 0], [0.4, 5.35, 0], [0, 0, 3.63]]}, {"site": "Bi2", "mean": 4.78, "tensor": [[4.51, 0.12, 0], [-0.12, 4.51, 0], [0, 0, 5.32]]}, {"site": "Mg", "mean": 2.64, "tensor": [[2.65, 0.25, 0], [-0.25, 2.65, 0], [0, 0, 2.62]]}, {"site": "Mn", "mean": 3.87, "tensor": [[3.92, 0.52, 0], [-0.52, 3.92, 0], [0, 0, 3.78]]}, {"site": "O1", "mean": -2.73, "tensor": [[-2.97, 0.43, 0.24], [0.4, -2.81, 0.68], [0.07, 0.81, -2.4]]}, {"site": "O2", "mean": -2.62, "tensor": [[-2.57, -0.7, 0.26], [-0.34, -2.6, -0.09], [0.36, -0.17, -2.71]]}]}, "structure": {"cell": {"a": 5.511, "c": 13.634}, "sites": [["Bi", "3a", 0, 0, 0], ["Bi", "3a", 0, 0, 0.4987], ["Mg", "3a", 0, 0, 0.225], ["Mn", "3a", 0, 0, 0.7172], ["O", "9b", 0.1075, 0.773, 0.789], ["O", "9b", 0.1162, 0.3635, 0.2947]], "relaxed_in": "r²SCAN+U (U = 1.7 eV on Mn)", "starting_structure": "a calculated one, made by putting other elements into a structure from the Materials Project or the Crystallography Open Database and relaxing it with the learned potential PET-OMat"}, "ground_state": {"method": "r²SCAN+U", "program": "dft", "energy_above_hull_meV_per_atom": 11, "magnetic_order": "antiferromagnetic"}, "run_times": {"this_property": ["HSE06 single point (20 atoms, 24 k-points, spin-polarised): 35 s on 16 vCPUs (AMD EPYC).", "HSE06 DFPT permittivity and Born charges with their ground state (20 atoms, 24 k-points, further k-points of its own for the field's response, spin-polarised): 13 min on 32 vCPUs (Intel Xeon).", "Together these used 7.2 vCPU-hours."]}}